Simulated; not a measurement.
{"formula": "C12H24Cl2N4NiO18Sr2", "space_group": "P-1", "property": "band gap", "method": {"name": "HSE06, without phonons or spin–orbit coupling", "program": "dft", "known_error": "In our tests on 44 magnetic insulators of 3d metals, HSE06 missed the measured gap, mostly an edge of absorption, by 0.7 eV on average, and was usually too wide."}, "notes": ["Excitations within a partly filled d shell can absorb light far below this gap.", "Coordinates of k are in the reciprocal axes of the conventional cell.", "The remaining notes are on the crystal's structure and ground state.", "r²SCAN+U+rVV10 can choose the wrong magnetic order, or give one to a crystal that really has none."], "caution": "The crystal's structure or ground state is in some doubt; see the notes after the results.", "structure": {"cell": {"a": 6.395, "b": 7.337, "c": 13.79, "alpha": 96.85, "beta": 95.94, "gamma": 94.73}, "sites": [["Sr", "2i", 0.2699, 0.1514, 0.5903], ["Ni", "1a", 0, 0, 0], ["C", "2i", 0.0044, 0.0102, 0.2071], ["C", "2i", 0.2161, 0.1014, 0.1917], ["C", "2i", 0.344, 0.1746, 0.3756], ["C", "2i", 0.3641, 0.1858, 0.2686], ["C", "2i", 0.4315, 0.1979, 0.0804], ["C", "2i", 0.4282, 0.7101, 0.8423], ["O", "2i", 0.0325, 0.0036, 0.7075], ["O", "2i", 0.1048, 0.7384, 0.9939], ["O", "2i", 0.11, 0.82, 0.5105], ["O", "2i", 0.1223, 0.0421, 0.8709], ["O", "2i", 0.1488, 0.4867, 0.6305], ["O", "2i", 0.2776, 0.3084, 0.4252], ["O", "2i", 0.3689, 0.6482, 0.3931], ["O", "2i", 0.4063, 0.0359, 0.4093], ["O", "2i", 0.4247, 0.2229, 0.775], ["N", "2i", 0.2538, 0.1073, 0.0985], ["N", "2i", 0.4613, 0.7176, 0.7493], ["H", "2i", 0.0243, 0.649, 0.9421], ["H", "2i", 0.0683, 0.7239, 0.5495], ["H", "2i", 0.0947, 0.6852, 0.0557], ["H", "2i", 0.0476, 0.4838, 0.6784], ["H", "2i", 0.2094, 0.7648, 0.468], ["H", "2i", 0.2683, 0.5703, 0.6664], ["H", "2i", 0.3012, 0.6518, 0.327], ["H", "2i", 0.2877, 0.6278, 0.8551], ["H", "2i", 0.338, 0.518, 0.4045], ["H", "2i", 0.3353, 0.1739, 0.8209], ["H", "2i", 0.4599, 0.1991, 0.0044], ["H", "2i", 0.4512, 0.7059, 0.189], ["Cl", "2i", 0.1141, 0.5505, 0.179]], "relaxed_in": "r²SCAN+U+rVV10 (U = 2.4 eV on Ni)", "starting_structure": "a measured one from the Crystallography Open Database"}, "values": {"band_gap_eV": 3.84, "gap_type": "direct", "valence_top_at": "zone-boundary point k = (0, 0.5, −0.5)", "conduction_bottom_at": "zone-boundary point k = (0, 0.5, −0.5)", "least_direct_gap_eV": 3.84, "sizes_of_the_largest_moments_within_atomic_spheres_μB": {"Ni": 1.71}}, "ground_state": {"method": "r²SCAN+U+rVV10", "program": "dft", "energy_above_hull_meV_per_atom": 127, "band_gap_eV": 2.64, "magnetic_order": "ferromagnetic", "kind_of_order_is_decided_in_this_method": false}, "notes_on_the_results": {"notes": ["Both edges belong to the majority spin.", "The conduction bands are as low at the zone-boundary point k = (0, 0.5, 0), to within 0.01 eV.", "The remaining notes are on the crystal's structure and ground state.", "Its volume ends 7% smaller than in the measured structure from which it began. The calculation leaves out thermal and zero-point expansion.", "The magnetic order is undecided, since the lowest states are too close to rank with confidence."]}, "run_times": {"this_property": ["HSE06 single point with band energies (63 atoms, 12 k-points, bands at 6 k-points, spin-polarised): 72 s on 32 vCPUs (Intel Xeon)."]}}